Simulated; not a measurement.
{"film": "amorphous In–Ga–Zn oxide (In:Ga:Zn = 5:1:3)", "defect": "an oxygen vacancy", "method": "Plane-wave PAW DFT in VASP 6.6.1, with the potentials In_d, Ga_d_GW, Zn, O and H, at 450 eV, in a periodic amorphous cell of about 72 metal atoms, made self-consistent at the one k-point (¼, ¼, ¼). Each run begins with a rough one in PBEsol, which in a charged cell gives a BRMIX warning, as it starts from neutral atoms. Every run is a single point at a structure that r²SCAN relaxed in our DFT code, in a cell that a learned potential had quenched. A defect's structure is a minimum from a search about one site. It needn't be the lowest there, nor its charge the stable one. The cell has one defect for about 100 O, and a uniform background cancels any charge. Its O are matched to the perfect film's by the least movement, which also names any vacant site, and a distance from the defect is from the nearest of that site and its H. r²SCAN and LAK are meta-GGAs, and HSE06 is a screened hybrid. A quadrupole coupling, as NMR sees it, is C_Q = eQV_zz/h, where V_zz is the largest principal value in size of the electric field gradient at the nucleus, with the atoms at rest and no spin. η is that tensor's asymmetry, from 0 to 1, and near 1 the sign of C_Q means little. Q is 2.85783 for ²H, −25.58 for ¹⁷O, 772 for ¹¹⁵In, 107 for ⁷¹Ga and 122 for ⁶⁷Zn, in mb (Pyykkö, Mol. Phys. 116, 1328, 2018), the last good to 8%. The cores are frozen, so their polarisation is left out. The atoms described are any H, any hydroxyl's O, the nearest metal to any H on metal and, where electrons are trapped, the nearby metal or pair of metals whose spheres gain most s electrons in r²SCAN. Beside an H, those must also match the metals that hold the electrons in our DFT code. If that leaves no O or no metal, the most changed one is added, which is that within 4 Å whose 1s level the defect moves most, up or down. In, Ga and Zn count as bonded to O within 2.65, 2.35 and 2.5 Å, and to H within 2.45, 2.2 and 2.25, and H to O within 1.3. Sites with no such form, which can be most of them, give no value. Two sites that lead to one form count once, and a quantity is over those that have it in all its methods.", "film's_making": "The film is modelled by 6 cubic, periodic and stoichiometric cells of 168 atoms, with no surface and no hydrogen of their own. A learned potential cooled each from a melt, at 10 K/ps from 1,900 to 700 K, at no pressure. 2 more of this film's cells were dropped for beginning to crystallise. r²SCAN relaxed the cells to zero pressure, though a cube keeps a shear stress of about 1 GPa, and aged them: it put a vacancy (neutral, and +2) or a proton at each O, or a hydride beside each metal atom, relaxed, undid that and relaxed again, and kept any form that was over 0.04 eV lower with no O–O or metal–metal bond. A wider search can still find lower ones. A sputtered or ALD film isn't made so, and its structure may differ.", "known_errors": "Against PySCF's r²SCAN with all electrons in 11 small molecules, the gradients at In, Ga and Zn were on average 10 to 12% too small with the usual potentials, and 2 to 4% with semicore ones, which free the next s and p shells. With either they were about 4% too small at O, and 3% too large at H. In four cells of amorphous InGaZnO₄, semicore potentials raised In's by 10%, Ga's by 9% and Zn's by 4%. No value here is corrected for that. In five defects' cells with the usual potentials, a cutoff of 600 eV or four k-points moved an element's in r²SCAN by under 1% on average. No larger cell was tried, and no second code has repeated a film.", "lab_check": "Against seven measured couplings of Zn, Ga and O in crystalline oxides and hydroxides, r²SCAN's median miss was 20%, which misses our bar of 15%, LAK's 20% and HSE06's 18%. r²SCAN's were 20 to 26% too small at three Ga, 43% at the one Zn, and up to 17% too large at three O. With semicore potentials, which we tried afterwards, its median miss was 18%. We found none at In or H, or in a film.", "summary_of": "Quadrupole couplings", "density_g/cm³": 6.31, "cells": 6, "the size of ¹¹⁵In's C_Q at a metal with a share of the trapped electrons at charge 0, in MHz": {"values": 22, "how_many_of_those_are_of_a_form_that": {"is shallow in r²SCAN, and may ionise in a larger cell": 7, "relaxes to another structure in HSE06": 2}, "mean": {"r²SCAN": 203, "LAK": 209, "HSE06": 216}, "standard_deviation": {"r²SCAN": 73, "LAK": 73, "HSE06": 77}, "most": {"r²SCAN": 373, "LAK": 387, "HSE06": 403}, "mean_by_the_atom's_neighbours,_or_for_a_hydroxyl's_H_by_its_O's": {"3 O (4 values)": {"r²SCAN": 263, "LAK": 268, "HSE06": 279}, "4 O (9 values)": {"r²SCAN": 209, "LAK": 217, "HSE06": 224}, "5 O (9 values)": {"r²SCAN": 170, "LAK": 175, "HSE06": 181}}}, "the size of ¹¹⁵In's C_Q at the most changed metal within 4 Å at charge +2, in MHz": {"values": 13, "how_many_of_those_are_of_a_form_that": {"leaves a lasting rearrangement of the film": 4, "relaxes to another structure in HSE06": 1, "lies over another that a wider search found at its site": 4}, "mean": {"r²SCAN": 267, "LAK": 263, "HSE06": 282}, "standard_deviation": {"r²SCAN": 69, "LAK": 68, "HSE06": 73}, "least": {"r²SCAN": 124, "LAK": 123, "HSE06": 132}, "most": {"r²SCAN": 371, "LAK": 367, "HSE06": 394}}, "the size of ¹⁷O's C_Q at the most changed O within 4 Å at charge +2, in MHz": {"values": 27, "how_many_of_those_are_of_a_form_that": {"leaves a lasting rearrangement of the film": 13, "relaxes to another structure in HSE06": 1, "lies over another that a wider search found at its site": 7}, "mean": {"r²SCAN": 3.25, "LAK": 3.05, "HSE06": 3.4}, "standard_deviation": {"r²SCAN": 1.42, "LAK": 1.32, "HSE06": 1.48}, "least": {"r²SCAN": 1.44, "LAK": 1.32, "HSE06": 1.56}, "most": {"r²SCAN": 6.07, "LAK": 5.64, "HSE06": 6.32}, "mean_by_the_atom's_neighbours,_or_for_a_hydroxyl's_H_by_its_O's": {"In2Zn2 (6 values)": {"r²SCAN": 2.5, "LAK": 2.36, "HSE06": 2.66}, "In3Zn (5 values)": {"r²SCAN": 2.03, "LAK": 1.9, "HSE06": 2.11}}}, "the size of ¹⁷O's C_Q at the most changed O within 4 Å at charge 0, in MHz": {"values": 21, "how_many_of_those_are_of_a_form_that": {"is shallow in r²SCAN, and may ionise in a larger cell": 5, "relaxes to another structure in HSE06": 3}, "mean": {"r²SCAN": 4.14, "LAK": 3.87, "HSE06": 4.32}, "standard_deviation": {"r²SCAN": 1.21, "LAK": 1.12, "HSE06": 1.26}, "least": {"r²SCAN": 1.86, "LAK": 1.77, "HSE06": 1.91}, "mean_by_the_atom's_neighbours,_or_for_a_hydroxyl's_H_by_its_O's": {"In2Ga (6 values)": {"r²SCAN": 4.88, "LAK": 4.54, "HSE06": 5.1}, "In3Zn (5 values)": {"r²SCAN": 3.57, "LAK": 3.34, "HSE06": 3.71}}}, "the size of ⁶⁷Zn's C_Q at a metal with a share of the trapped electrons at charge 0, in MHz": {"values": 7, "how_many_of_those_are_of_a_form_that": {"is shallow in r²SCAN, and may ionise in a larger cell": 2, "relaxes to another structure in HSE06": 1}, "mean": {"r²SCAN": 17.3, "LAK": 18.1, "HSE06": 18.3}, "standard_deviation": {"r²SCAN": 8.6, "LAK": 8.9, "HSE06": 8.8}, "least": {"r²SCAN": 10.3}}, "the size of ⁶⁷Zn's C_Q at the most changed metal within 4 Å at charge +2, in MHz": {"values": 13, "how_many_of_those_are_of_a_form_that": {"leaves a lasting rearrangement of the film": 9, "lies over another that a wider search found at its site": 3}, "mean": {"r²SCAN": 37.0, "LAK": 37.6, "HSE06": 37.8}, "standard_deviation": {"r²SCAN": 15.9, "LAK": 16.1, "HSE06": 16.0}, "least": {"LAK": 13.5, "HSE06": 13.7}, "most": {"r²SCAN": 56.2, "LAK": 57.2, "HSE06": 56.5}, "mean_by_the_atom's_neighbours,_or_for_a_hydroxyl's_H_by_its_O's": {"3 O (6 values)": {"r²SCAN": 50.8, "LAK": 51.6, "HSE06": 51.9}, "4 O (6 values)": {"r²SCAN": 25.6, "LAK": 26.0}}}, "the size of ⁷¹Ga's C_Q at a metal with a share of the trapped electrons at charge 0, in MHz": {"values": 5, "mean": {"r²SCAN": 17.4, "LAK": 18.0, "HSE06": 18.3}, "standard_deviation": {"r²SCAN": 5.5, "LAK": 5.6, "HSE06": 5.8}, "least": {"LAK": 14.0}}}